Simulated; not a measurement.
{"material": "amorphous SiO₂/largely crystalline HfO₂ with an oxide layer of Ca", "family": "dipole layers between amorphous silica and largely crystalline hafnia", "design": {"dopant": "Ca", "codopant": null, "share": 50}, "added_cations_1e14_per_cm2": {"Ca": 7.26}, "method": "Learned potentials made this structure. NEP89 quenched the two films, and PET-MAD relaxed them, and then, with every mass set to 25 u, melted the middle of the stack at 5000 K, held it at 3200 K for 4.5 ps, cooled it to 1400 K in 9 ps and then to 100 K, and relaxed it. r²SCAN at 500 eV (PAW, Γ point, dipole correction) then relaxed it for up to 12 steps, towards 0.12 eV/Å. Atoms tagged 0 stayed where the potentials put them, and those tagged 2 moved as one body. The undoped stacks' and crystalline oxides' values were calculated beforehand in the DFT code, with the same PAW files. A threshold shift is the vacuum step of a blank, which is the same stack with a layer of HfO₂, less this stack's.", "check_against_measurements": "This method missed its check: for six elements, differences between mean shifts were 0.32 V off, where 0.25 was allowed and predicting no change gives 0.44. That supports a large change's direction, and not its size. The other quantities are unchecked. No measured shift was compared for Ca.", "limits": "There is no silicon channel, gate metal or fixed charge, and the layer was put at the interface by hand. The potentials have no explicit long-range electrostatics. PET-MAD's energies favour large dipoles more than r²SCAN's do, so it probably exaggerates differences between layers. The slab's free faces can set its gap. The melt's height is fixed by an assumed volume for each oxide, which the added thickness mostly repeats.", "note": "This is one small glass. Its step scatters from glass to glass by 0.6 to 1.2 V, depending on the layer, so only the mean of many is a prediction. A state's shares are as the DFT code divides it among the atoms, and another division would give other shares.", "zero_of_the_shifts": "The blank only adds HfO₂ to HfO₂, which should shift nothing, yet its vacuum step lies 0.26 ± 0.05 V from that of the stack with no layer, for an unknown cause. So the zero of these shifts is unsure by about that much, and those from the blank were mostly more negative than the measured ones.", "threshold_shift_of_all_cells_V": {"mean": -0.842, "standard_error": 0.079, "cells": 128, "mean_from_the_stack_with_no_layer": -0.578}, "r2SCAN": {"vacuum_step_hafnia_less_silica_eV": -0.537, "slab_gap_eV": 3.957, "highest_filled_state_shares": {"O": 0.94, "Si": 0.0, "Hf": 0.02, "Ca": 0.04}, "lowest_empty_state_shares": {"O": 0.66, "Si": 0.17, "Hf": 0.01, "Ca": 0.15}, "threshold_shift_V": -1.324, "largest_force_left_eV_per_angstrom": 0.052, "dopants": {"Ca": {"effective_coordination_number": 4.74, "oxygen_bond_angstrom": 2.339, "share_of_its_oxygens_on_Si": 0.58, "share_of_its_oxygens_on_Hf": 0.58}}, "Si_O_Si_bridges": 41, "oxygens_on_one_Si": 14, "O_O_bonds": 0}, "structure_from_the_learned_potentials": {"cell_angstrom": [10.5, 10.5, 28.0], "elements": "O O O O Si O Si O O O O O Si O O Si Si Si O Si Si O O O Si O Si O O Si O O O Si O O O O O Si Si O O Si O O O O O Si Si O O O O O O Si Si O Si O O O Si Si O O Si O O Si O Hf Hf O O O O O O O O O O O O Hf O O Hf Hf O O O Hf Hf O O Hf O Hf Hf O Hf Hf Hf Hf O O Hf O Hf O O O O O O O O O O Hf O O O O Hf Hf Hf Hf O O O O Hf O Hf O O Hf O O O O O Ca Ca Ca O O Ca Ca O O Ca Ca Ca O", "tags": "0100111100100001010001101111000100100000111011001000101111110001101011012121122222111221122212221112111211211122221211112111212221121222222121111111111111111111", "positions_angstrom": [[7.958, 3.794, 7.46], [6.147, 8.453, 9.829], [5.118, 6.359, 5.16], [9.864, 5.05, 5.909], [2.884, 9.716, 9.354], [0.777, 2.846, 9.601], [3.224, 4.506, 10.862], [6.08, 10.126, 11.84], [9.252, 0.925, 7.611], [0.346, 1.408, 5.478], [4.648, 3.998, 11.463], [6.62, 9.999, 7.474], [1.799, 3.466, 8.422], [5.679, 4.941, 7.248], [5.818, 0.955, 5.3], [0.189, 9.4, 15.471], [1.825, 1.175, 6.156], [6.045, 8.551, 11.436], [1.164, 7.209, 6.366], [4.845, 2.131, 5.851], [5.746, 4.946, 5.616], [6.41, 3.728, 9.525], [6.665, 2.274, 11.655], [1.703, 10.051, 6.161], [0.94, 1.389, 10.344], [4.776, 7.773, 12.105], [8.013, 6.294, 11.672], [6.968, 5.012, 11.819], [5.318, 7.782, 7.489], [0.31, 5.913, 6.94], [3.46, 8.271, 5.814], [2.074, 4.182, 11.929], [8.858, 8.914, 8.64], [5.643, 9.071, 8.422], [2.922, 8.839, 10.71], [2.117, 8.838, 8.24], [7.311, 4.863, 5.151], [4.976, 3.59, 5.099], [1.847, 2.175, 7.444], [2.095, 8.552, 6.641], [9.447, 7.493, 9.286], [1.061, 0.268, 15.384], [7.677, 0.54, 9.863], [9.296, 1.217, 5.981], [9.185, 6.083, 12.745], [3.083, 3.905, 9.328], [4.357, 10.012, 8.74], [9.771, 6.56, 7.966], [8.384, 6.49, 10.101], [6.4, 3.652, 7.932], [5.002, 7.804, 5.889], [8.697, 2.614, 5.405], [0.037, 7.804, 10.426], [8.28, 0.032, 5.432], [10.217, 0.332, 9.932], [8.406, 0.396, 12.486], [2.21, 7.322, 12.795], [8.948, 0.036, 8.939], [7.265, 0.762, 11.447], [2.196, 2.482, 17.18], [6.719, 10.214, 5.836], [3.318, 1.574, 5.578], [5.481, 2.404, 7.361], [0.963, 1.309, 11.94], [4.873, 2.259, 15.38], [8.514, 4.124, 5.963], [2.255, 0.647, 9.704], [6.064, 8.851, 5.212], [6.202, 3.732, 11.111], [7.263, 7.706, 12.118], [1.253, 4.799, 7.673], [3.243, 7.52, 11.588], [6.357, 2.518, 21.077], [8.726, 9.469, 18.662], [7.821, 2.515, 22.47], [10.194, 7.841, 19.227], [10.227, 4.265, 19.209], [1.103, 6.018, 21.08], [1.104, 9.522, 21.077], [1.106, 2.521, 21.087], [9.079, 9.531, 20.879], [3.868, 7.772, 22.836], [7.736, 0.718, 19.052], [10.21, 2.53, 17.255], [1.034, 7.991, 15.554], [6.674, 4.264, 22.899], [3.831, 9.532, 20.88], [1.046, 0.871, 17.574], [4.812, 2.417, 17.104], [3.866, 4.27, 22.847], [5.244, 7.766, 21.37], [7.826, 6.015, 22.469], [5.242, 5.998, 17.284], [1.429, 7.771, 22.889], [9.082, 2.519, 20.888], [5.238, 0.768, 21.369], [6.35, 4.231, 17.161], [7.122, 7.77, 15.267], [3.553, 1.703, 14.671], [10.488, 0.771, 21.372], [5.0, 0.804, 19.236], [5.975, 7.957, 16.914], [3.604, 9.517, 18.849], [6.679, 7.766, 22.895], [3.767, 6.008, 18.751], [6.264, 0.8, 17.59], [7.826, 9.52, 22.466], [3.558, 2.59, 18.779], [10.233, 0.696, 19.146], [2.47, 0.829, 19.058], [2.576, 6.018, 22.466], [6.353, 9.517, 21.08], [2.574, 2.519, 22.474], [9.114, 4.27, 22.843], [4.44, 7.7, 15.407], [1.422, 0.768, 22.898], [2.328, 6.134, 17.201], [2.498, 7.724, 19.154], [2.154, 9.51, 17.382], [7.71, 4.423, 18.736], [9.113, 0.768, 22.844], [7.382, 9.713, 17.042], [4.992, 4.203, 19.174], [8.914, 6.004, 18.801], [6.671, 0.768, 22.895], [10.088, 9.461, 17.05], [3.864, 0.771, 22.843], [1.425, 4.272, 22.901], [10.491, 7.771, 21.367], [8.849, 2.561, 18.734], [1.11, 7.704, 17.711], [10.49, 4.268, 21.375], [7.729, 7.6, 18.368], [9.081, 6.021, 20.883], [9.118, 7.772, 22.836], [3.833, 6.016, 20.883], [2.575, 9.523, 22.464], [3.831, 2.523, 20.888], [5.238, 4.264, 21.374], [10.202, 6.08, 17.236], [6.355, 6.014, 21.084], [1.046, 4.238, 17.271], [4.996, 7.851, 19.138], [7.416, 2.446, 17.258], [9.619, 9.179, 14.315], [3.199, 6.16, 10.666], [4.819, 9.706, 17.192], [3.435, 9.827, 15.372], [1.709, 2.647, 13.777], [5.961, 6.004, 14.433], [5.355, 3.798, 15.127], [7.535, 5.207, 15.973], [0.667, 5.993, 11.699], [9.127, 6.575, 15.156], [1.26, 4.447, 15.286], [5.964, 1.019, 15.372], [7.49, 9.948, 14.515], [10.296, 9.743, 12.114], [2.554, 6.391, 14.967], [2.477, 4.319, 18.854]]}, "structure_after_r2SCAN": {"cell_angstrom": [10.5, 10.5, 28.0], "elements": "O O O O Si O Si O O O O O Si O O Si Si Si O Si Si O O O Si O Si O O Si O O O Si O O O O O Si Si O O Si O O O O O Si Si O O O O O O Si Si O Si O O O Si Si O O Si O O Si O Hf Hf O O O O O O O O O O O O Hf O O Hf Hf O O O Hf Hf O O Hf O Hf Hf O Hf Hf Hf Hf O O Hf O Hf O O O O O O O O O O Hf O O O O Hf Hf Hf Hf O O O O Hf O Hf O O Hf O O O O O Ca Ca Ca O O Ca Ca O O Ca Ca Ca O", "tags": "0100111100100001010001101111000100100000111011001000101111110001101011012121122222111221122212221112111211211122221211112111212221121222222121111111111111111111", "positions_angstrom": [[7.958, 3.794, 7.46], [6.194, 8.466, 9.801], [5.118, 6.359, 5.16], [9.864, 5.05, 5.909], [2.88, 9.743, 9.33], [0.764, 2.874, 9.583], [3.299, 4.501, 10.771], [6.157, 10.11, 11.83], [9.252, 0.925, 7.611], [0.346, 1.408, 5.478], [4.688, 3.971, 11.416], [6.62, 9.999, 7.474], [1.799, 3.466, 8.422], [5.679, 4.941, 7.248], [5.818, 0.955, 5.3], [0.457, 9.332, 15.132], [1.825, 1.175, 6.156], [6.081, 8.546, 11.405], [1.164, 7.209, 6.366], [4.845, 2.131, 5.851], [5.746, 4.946, 5.616], [6.445, 3.688, 9.515], [6.733, 2.252, 11.653], [1.703, 10.051, 6.161], [0.953, 1.405, 10.296], [4.778, 7.794, 12.002], [8.028, 6.269, 11.573], [6.989, 4.997, 11.768], [5.318, 7.782, 7.489], [0.31, 5.913, 6.94], [3.46, 8.271, 5.814], [2.138, 4.186, 11.81], [8.858, 8.914, 8.64], [5.643, 9.071, 8.422], [2.884, 8.87, 10.683], [2.117, 8.838, 8.24], [7.311, 4.863, 5.151], [4.976, 3.59, 5.099], [1.847, 2.175, 7.444], [2.095, 8.552, 6.641], [9.434, 7.492, 9.261], [1.286, 0.222, 14.983], [7.677, 0.556, 9.808], [9.296, 1.217, 5.981], [9.232, 6.024, 12.583], [3.131, 3.868, 9.255], [4.357, 10.012, 8.74], [9.771, 6.56, 7.966], [8.335, 6.494, 10.004], [6.4, 3.652, 7.932], [5.002, 7.804, 5.889], [8.697, 2.614, 5.405], [0.036, 7.77, 10.386], [8.28, 0.032, 5.432], [10.253, 0.333, 9.87], [8.55, 0.341, 12.332], [2.22, 7.247, 12.616], [8.954, 0.032, 8.927], [7.335, 0.747, 11.409], [2.468, 2.446, 16.775], [6.719, 10.214, 5.836], [3.318, 1.574, 5.578], [5.481, 2.404, 7.361], [1.018, 1.294, 11.875], [5.167, 2.194, 14.989], [8.514, 4.124, 5.963], [2.269, 0.685, 9.633], [6.064, 8.851, 5.212], [6.241, 3.691, 11.101], [7.278, 7.662, 12.062], [1.253, 4.799, 7.673], [3.268, 7.497, 11.452], [6.654, 2.484, 20.666], [8.998, 9.421, 18.295], [8.118, 2.481, 22.058], [10.471, 7.802, 18.839], [10.514, 4.223, 18.793], [1.4, 5.984, 20.669], [1.401, 9.488, 20.666], [1.403, 2.487, 20.676], [9.376, 9.497, 20.468], [4.165, 7.738, 22.425], [8.014, 0.679, 18.673], [10.482, 2.477, 16.851], [1.345, 7.96, 15.213], [6.971, 4.229, 22.488], [4.128, 9.498, 20.469], [1.322, 0.835, 17.192], [5.09, 2.361, 16.708], [4.163, 4.236, 22.435], [5.541, 7.732, 20.959], [8.123, 5.981, 22.057], [5.494, 5.931, 16.873], [1.726, 7.736, 22.478], [9.379, 2.485, 20.476], [5.535, 0.734, 20.958], [6.621, 4.157, 16.838], [7.372, 7.675, 14.985], [3.839, 1.63, 14.304], [10.785, 0.737, 20.96], [5.276, 0.771, 18.836], [6.205, 7.911, 16.591], [3.877, 9.498, 18.446], [6.976, 7.732, 22.484], [4.039, 5.959, 18.352], [6.548, 0.756, 17.208], [8.123, 9.485, 22.055], [3.838, 2.541, 18.378], [10.512, 0.663, 18.748], [2.74, 0.8, 18.669], [2.873, 5.984, 22.055], [6.65, 9.483, 20.669], [2.872, 2.485, 22.063], [9.41, 4.236, 22.432], [4.686, 7.66, 15.076], [1.719, 0.734, 22.487], [2.59, 6.073, 16.851], [2.792, 7.696, 18.766], [2.425, 9.486, 16.998], [7.985, 4.354, 18.397], [9.41, 0.733, 22.433], [7.652, 9.656, 16.685], [5.282, 4.155, 18.757], [9.167, 5.956, 18.406], [6.968, 0.734, 22.484], [10.365, 9.412, 16.694], [4.161, 0.737, 22.431], [1.722, 4.238, 22.49], [10.788, 7.737, 20.956], [9.13, 2.505, 18.338], [1.392, 7.665, 17.349], [10.787, 4.233, 20.964], [7.999, 7.557, 18.021], [9.378, 5.987, 20.472], [9.415, 7.738, 22.425], [4.13, 5.982, 20.472], [2.872, 9.488, 22.053], [4.128, 2.489, 20.477], [5.535, 4.23, 20.963], [10.482, 6.054, 16.872], [6.652, 5.98, 20.673], [1.306, 4.204, 16.942], [5.284, 7.817, 18.71], [7.702, 2.396, 16.872], [9.842, 9.035, 14.036], [3.315, 6.152, 10.51], [5.083, 9.689, 16.793], [3.701, 9.762, 14.975], [1.866, 2.534, 13.678], [6.206, 5.923, 14.198], [5.65, 3.727, 14.739], [7.83, 5.151, 15.708], [0.694, 5.902, 11.588], [9.361, 6.538, 14.88], [1.469, 4.425, 14.96], [6.259, 0.965, 14.995], [7.727, 9.831, 14.28], [10.465, 9.675, 11.957], [2.811, 6.291, 14.642], [2.761, 4.265, 18.492]]}, "run_times": ["melt and quench of 2 cells with the learned potential PET-MAD, 64 runs (160 atoms): 2,224 to 5,007 s each on 4 vCPUs (AMD EPYC, Intel Xeon).", "r²SCAN relaxation, 128 runs (160 atoms): 94 to 841 s each on 16 vCPUs (AMD EPYC, Intel Xeon).", "HSE06 single point, 4 runs (160 atoms): 440 to 697 s each on 16 vCPUs (AMD EPYC, Intel Xeon)."]}